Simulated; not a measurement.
{"formula": "ScTaIr2Sb2", "space_group": "Pmn2_1", "property": "electronic permittivity and Born charges", "method": {"name": "HSE06 perturbation theory, with the ions held, on the structure from r²SCAN", "program": "dft", "known_error": "In our tests of HSE06 on 19 crystals without moments, the electronic permittivity was typically 2% from the measured one, and at worst 35% too low."}, "notes": ["The indices and the reflectance, at normal incidence, hold well below the gap and above the vibrations, and the polarisability is by Clausius and Mossotti's relation. A single permittivity is a mean over directions, and the single index and the reflectance follow from the mean electronic permittivity. The principal indices are listed lowest first, and the birefringence is their spread.", "Tensors have x along a and y in the plane of a and b, and a Born tensor is that of the atom at its site's listed position, with a row for each direction of the field. An element's sites are numbered in the structure's order.", "The structure's stability wasn't tested in HSE06.", "The values leave out spin–orbit coupling.", "The remaining notes are on the crystal's structure and ground state.", "With spin–orbit coupling a gap in r²SCAN is usually too narrow, so it needn't be nearer the real one than the gap without."], "caution": "Some of these results are doubtful; see the notes after them.", "structure": {"cell": {"a": 4.419, "b": 8.841, "c": 6.244}, "sites": [["Sc", "2a", 0, 0.1243, 0], ["Ta", "2a", 0, 0.623, 0.013], ["Ir", "2a", 0, 0.3865, 0.2726], ["Ir", "2a", 0, 0.8612, 0.2415], ["Sb", "2a", 0, 0.12, 0.4972], ["Sb", "2a", 0, 0.6315, 0.5181]], "relaxed_in": "r²SCAN", "starting_structure": "a calculated one from the Open Quantum Materials Database"}, "values": {"electronic_permittivity": 13.9, "refractive_index": 3.73, "principal_refractive_indices": [3.731, 3.735, 3.737], "birefringence": 0.006, "reflectance_below_the_gap": 0.334, "electronic_polarisability_Å3_per_formula_unit": 23.6, "electronic_permittivity_tensor": [[14.0, 0, 0], [0, 14.0, 0], [0, 0, 13.9]], "born_charges_e": [{"site": "Sc", "mean": 2.56, "tensor": [[2.45, 0, 0], [0, 2.79, -0.21], [0, 0, 2.43]]}, {"site": "Ta", "mean": 3.49, "tensor": [[3.7, 0, 0], [0, 3.2, 0.1], [0, -0.06, 3.58]]}, {"site": "Ir1", "mean": -5.44, "tensor": [[-5.55, 0, 0], [0, -5.14, 0.63], [0, 0.22, -5.63]]}, {"site": "Ir2", "mean": -4.95, "tensor": [[-4.82, 0, 0], [0, -5.25, -0.52], [0, -0.32, -4.78]]}, {"site": "Sb1", "mean": 2.03, "tensor": [[2.21, 0, 0], [0, 2.05, 0], [0, -0.06, 1.82]]}, {"site": "Sb2", "mean": 2.31, "tensor": [[2.01, 0, 0], [0, 2.35, -0.11], [0, -0.07, 2.57]]}]}, "ground_state": {"method": "r²SCAN", "program": "dft", "energy_above_hull_meV_per_atom": 0, "magnetic_order": "none"}, "notes_on_the_results": {"notes": ["Where the gap without exact exchange is narrow or closed, as it is here, HSE06's electronic permittivity can be far off.", "The remaining notes are on the crystal's structure and ground state.", "Without spin–orbit coupling, a narrow gap in r²SCAN of a compound of Sb, Te, Hg or Tl can be too wide as well as too narrow."]}, "run_times": {"this_property": ["HSE06 single point (12 atoms, 36 k-points): 43 s on 16 vCPUs (Intel Xeon).", "HSE06 DFPT permittivity and Born charges with their ground state (12 atoms, 36 k-points, further k-points of its own for the field's response): 5.6 min on 32 vCPUs (Intel Xeon).", "Together these used 3.2 vCPU-hours."]}}